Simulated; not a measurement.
{"formula": "FeIn2Se4", "space_group": "I-42m", "property": "band gap and magnetic moments under pressure", "method": {"name": "r²SCAN+rVV10, from cells of slightly less and more volume with the shape and atoms relaxed, at 0 K", "program": "dft", "known_error": "In our tests of r²SCAN on nine mostly stiff crystals without moments, the gap's dE/d ln V was on average 1.0 eV from the measured one and its dE/dP 7 meV per GPa, though a soft crystal's error per GPa can be many times that, and those tests say nothing of a magnet's slopes."}, "notes": ["The remaining notes are on the crystal's structure and ground state.", "Without a U, the gap in r²SCAN+rVV10 of a compound with moments on an open d shell can be several times too narrow.", "r²SCAN+rVV10 can choose the wrong magnetic order, or give one to a crystal that really has none."], "values": {"gap_slope_with_pressure_meV_per_GPa": 45.0, "gap_slope_with_log_volume_eV": -1.6, "least_direct_gap_slope_with_log_volume_eV": -1.84, "log_moment_slope_with_log_volume": 0.06, "hydrostatic_bulk_modulus_GPa": 35.4}, "structure": {"cell": {"a": 5.763, "c": 11.462}, "sites": [["Fe", "2a", 0, 0, 0], ["In", "4d", 0, 0.5, 0.25], ["Se", "8i", 0.242, 0.242, 0.3909]], "relaxed_in": "r²SCAN+rVV10", "starting_structure": "a calculated one from the Alexandria database"}, "ground_state": {"method": "r²SCAN+rVV10", "program": "dft", "energy_above_hull_meV_per_atom": 14, "band_gap_eV": 0.36, "magnetic_order": "antiferromagnetic"}, "notes_on_the_results": {"notes": ["With 1% less and more volume (steps of 0.01 in ln V), and the shape and atoms relaxed, in the same magnetic order, the pressure changes by +0.36 and −0.35 GPa, which is a bulk modulus of 35.4 GPa. Each 1% of volume changes a by 0.32% and c by 0.35%.", "The r²SCAN+rVV10 gap changes by +16 meV when squeezed and by −16 meV when stretched, so dE/d ln V is −1.60 eV and dE/dP is 45.0 meV per GPa.", "The least direct gap changes by +18 meV when squeezed and by −19 meV when stretched, so its dE/d ln V is −1.84 eV and its dE/dP is 52.0 meV per GPa.", "The integral of the spin density's size, which is 0.56 μB per atom, changes by −0.06% when squeezed and by +0.06% when stretched, so d ln m/d ln V is 0.06."]}, "run_times": {"this_property": ["r²SCAN+rVV10 relaxation in a fixed cell, 7 runs (14 atoms, 120 k-points, spin-polarised): from 24 s (1 step) to 63 s (4 steps) on 16 vCPUs (AMD EPYC), summing to 5.0 min.", "r²SCAN+rVV10 single point with band energies, 3 runs (14 atoms, 120 k-points, spin-polarised): from 34 s to 39 s (both of those: bands at 41 k-points) on 16 vCPUs (AMD EPYC), summing to 1.9 min.", "Together these used 1.8 vCPU-hours."]}}